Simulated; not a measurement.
{"material": "amorphous SiO₂/largely crystalline HfO₂ with an oxide layer of 75% Eu and 25% U", "family": "dipole layers between amorphous silica and largely crystalline hafnia", "design": {"dopant": "Eu", "codopant": "U", "share": 25}, "added_cations_1e14_per_cm2": {"Eu": 5.44, "U": 1.81}, "method": "Learned potentials made this structure. NEP89 quenched the two films, and PET-MAD relaxed them, and then, with every mass set to 25 u, melted the middle of the stack at 5000 K, held it at 3200 K for 4.5 ps, cooled it to 1400 K in 9 ps and then to 100 K, and relaxed it. r²SCAN in VASP at 420 eV (PAW, Γ point, dipole correction) then relaxed it for up to 12 steps, towards 0.12 eV/Å. Atoms tagged 0 stayed where the potentials put them, and those tagged 2 moved as one body. A threshold shift is the vacuum step of a blank, which is the same stack with a layer of HfO₂, less this stack's. The learned potential is poor for open 4f shells, so it melted Y in place of Eu, and only the DFT relaxation tells the two apart. There Eu is trivalent, with its 4f electrons held in the core, so their levels are left out of the gap. Our DFT code has no PAW file of Eu, Gd or Yb with 4f in the core, so VASP calculated these cells. The undoped ones are our DFT code's.", "check_against_measurements": "This method missed its check: for six elements, differences between mean shifts were 0.32 V off, where 0.25 was allowed and predicting no change gives 0.44. That supports a large change's direction, and not its size. The other quantities are unchecked. No measured shift was compared for Eu. No measured shift was compared for U.", "limits": "There is no silicon channel, gate metal or fixed charge, and the layer was put at the interface by hand. The potentials have no explicit long-range electrostatics. PET-MAD's energies favour large dipoles more than r²SCAN's do, so it probably exaggerates differences between layers. The slab's free faces can set its gap. The melt's height is fixed by an assumed volume for each oxide, which the added thickness mostly repeats.", "note": "This is one small glass. Its step scatters from glass to glass by 0.6 to 1.2 V, depending on the layer, so only the mean of many is a prediction. A state's shares are of its weight inside VASP's PAW spheres, and another division would give other shares.", "zero_of_the_shifts": "The blank only adds HfO₂ to HfO₂, which should shift nothing, yet its vacuum step lies 0.26 ± 0.05 V from that of the stack with no layer, for an unknown cause. So the zero of these shifts is unsure by about that much, and those from the blank were mostly more negative than the measured ones.", "threshold_shift_of_all_cells_V": {"mean": -0.337, "standard_error": 0.071, "cells": 123, "mean_from_the_stack_with_no_layer": -0.099}, "r2SCAN": {"vacuum_step_hafnia_less_silica_eV": -1.338, "slab_gap_eV": 1.93, "highest_filled_state_shares": {"Si": 0.0, "O": 0.83, "Hf": 0.04, "Eu": 0.03, "U": 0.1}, "lowest_empty_state_shares": {"Si": 0.0, "O": 0.01, "Hf": 0.0, "Eu": 0.0, "U": 0.99}, "threshold_shift_V": 0.487, "largest_force_left_eV_per_angstrom": 0.165, "dopants": {"Eu": {"effective_coordination_number": 5.47, "oxygen_bond_angstrom": 2.314, "share_of_its_oxygens_on_Si": 0.42, "share_of_its_oxygens_on_Hf": 0.62}, "U": {"effective_coordination_number": 4.78, "oxygen_bond_angstrom": 2.035, "share_of_its_oxygens_on_Si": 0.08, "share_of_its_oxygens_on_Hf": 0.67}}, "Si_O_Si_bridges": 43, "oxygens_on_one_Si": 11, "O_O_bonds": 0}, "structure_from_the_learned_potentials": {"cell_angstrom": [10.5, 10.5, 30.0], "elements": "Si O Si O O O O O O Si O O O O Si Si O Si O Si O O O O Si O Si Si O O Si O O Si Si Si O O O Si O Si O O O Si Si Si Si O O O O O O O O O O O Si Si O O Si O O Si O O O O O O O Hf Hf O O Hf O O O Hf O O Hf O Hf O O Hf O Hf O O Hf Hf O O Hf O O Hf O O O O Hf Hf Hf O O O O O Hf O Hf O O O O O O O O Hf Hf O O O Hf Hf Hf O O O O O O Hf Hf O Eu O O U O O Eu O O Eu U O Eu O O Eu O O Eu O O O O", "tags": "00010100001101010001111001111001111101100101001000011001000111011110001111212111112121212121211111221211212122221112212222211211122122121222122211111111111111111111111", "positions_angstrom": [[9.522, 5.212, 6.614], [1.116, 10.161, 7.824], [8.882, 2.516, 6.607], [1.449, 0.034, 12.43], [2.77, 6.05, 5.781], [5.516, 6.208, 15.809], [8.828, 3.955, 5.83], [6.67, 3.954, 9.18], [2.35, 8.626, 5.899], [1.227, 9.735, 6.234], [2.675, 4.632, 13.035], [7.862, 2.506, 15.88], [7.623, 1.512, 6.34], [4.658, 8.161, 10.383], [9.323, 7.994, 6.553], [3.425, 4.495, 9.349], [2.025, 3.406, 5.519], [4.542, 7.228, 9.064], [2.175, 1.933, 7.569], [2.216, 1.246, 11.654], [8.525, 0.706, 10.881], [0.098, 1.234, 9.282], [9.271, 0.376, 13.488], [5.944, 7.46, 8.246], [6.15, 8.318, 6.866], [3.616, 1.568, 12.44], [1.67, 4.224, 11.858], [10.405, 7.902, 9.59], [2.536, 0.815, 10.076], [8.635, 5.38, 7.981], [1.447, 2.0, 6.112], [9.563, 6.771, 10.369], [5.892, 1.89, 11.129], [7.773, 7.452, 13.001], [9.408, 5.518, 11.339], [8.357, 10.373, 12.257], [1.71, 0.561, 5.391], [4.232, 3.141, 9.648], [6.172, 7.602, 12.683], [3.375, 7.465, 6.349], [9.518, 6.581, 5.771], [5.353, 0.998, 12.445], [7.717, 8.217, 6.446], [4.418, 5.733, 9.627], [3.365, 7.484, 7.975], [2.111, 4.739, 6.495], [2.48, 8.798, 16.052], [8.258, 4.146, 8.956], [6.875, 0.624, 7.506], [3.033, 4.495, 7.79], [9.944, 7.774, 8.059], [5.437, 1.62, 13.996], [6.906, 0.248, 12.852], [5.924, 9.937, 6.958], [8.842, 2.826, 8.205], [9.866, 9.356, 10.015], [4.935, 7.755, 5.894], [0.576, 4.932, 6.993], [10.242, 9.147, 5.865], [1.392, 7.812, 10.168], [9.286, 0.267, 9.507], [5.756, 2.624, 9.672], [5.98, 1.523, 8.498], [0.283, 5.089, 12.089], [4.874, 8.337, 11.991], [8.907, 4.277, 10.433], [8.44, 8.735, 12.24], [1.67, 0.915, 8.722], [10.326, 1.927, 6.235], [8.086, 10.448, 8.351], [2.162, 4.598, 10.341], [3.636, 7.588, 12.751], [10.296, 1.203, 18.588], [0.286, 8.324, 13.912], [1.41, 4.735, 24.604], [10.205, 7.331, 15.602], [8.415, 6.18, 23.074], [7.85, 5.301, 16.862], [0.593, 8.792, 19.468], [10.166, 7.507, 20.481], [1.501, 3.551, 20.081], [1.357, 1.084, 20.939], [6.658, 2.344, 22.598], [10.337, 2.26, 20.238], [1.403, 2.291, 24.541], [7.253, 3.812, 19.965], [3.158, 3.587, 24.18], [9.687, 3.71, 18.611], [6.66, 3.594, 24.185], [1.431, 6.273, 20.93], [4.913, 9.985, 24.601], [3.074, 2.059, 20.475], [10.156, 7.587, 22.583], [3.247, 5.488, 20.424], [4.13, 3.739, 19.979], [8.431, 8.724, 20.01], [7.018, 7.299, 16.592], [8.148, 5.202, 18.934], [6.663, 10.314, 22.787], [8.416, 9.992, 24.598], [6.716, 2.035, 20.415], [3.163, 5.058, 22.789], [2.593, 7.31, 15.453], [6.72, 7.74, 20.413], [10.159, 10.313, 22.777], [3.496, 1.606, 18.548], [3.158, 2.337, 22.593], [8.243, 6.292, 20.888], [4.913, 0.928, 23.078], [10.163, 8.84, 24.167], [1.41, 0.925, 23.066], [10.151, 2.341, 22.587], [9.945, 6.211, 18.964], [2.863, 5.419, 18.432], [6.792, 6.799, 18.623], [8.411, 2.299, 24.55], [4.913, 6.176, 23.077], [1.054, 1.715, 15.065], [3.164, 8.839, 24.171], [6.673, 7.592, 22.592], [3.166, 7.585, 22.588], [3.165, 10.31, 22.78], [4.907, 4.737, 24.609], [3.952, 3.749, 15.738], [2.563, 10.01, 14.945], [1.412, 7.544, 24.536], [4.887, 1.188, 20.958], [0.391, 10.41, 14.619], [0.844, 4.952, 18.178], [8.422, 7.548, 24.549], [6.662, 5.064, 22.795], [5.456, 9.122, 19.47], [8.41, 0.932, 23.072], [1.412, 6.171, 23.07], [3.596, 3.526, 17.774], [4.906, 2.294, 24.554], [5.722, 3.721, 17.63], [4.918, 7.544, 24.547], [8.412, 4.742, 24.605], [10.161, 5.058, 22.784], [4.926, 6.405, 20.91], [6.668, 8.842, 24.177], [10.158, 3.588, 24.176], [1.414, 9.985, 24.591], [1.654, 8.36, 12.202], [4.924, 0.999, 16.396], [1.356, 2.616, 11.8], [6.319, 4.034, 15.831], [8.342, 6.035, 12.449], [8.942, 7.912, 16.986], [9.658, 9.653, 18.207], [6.502, 9.286, 16.565], [6.604, 1.015, 18.665], [10.076, 2.31, 16.68], [5.069, 10.358, 17.97], [9.438, 0.232, 16.08], [3.789, 5.915, 14.385], [8.51, 1.336, 20.9], [0.843, 8.92, 16.439], [3.344, 1.721, 14.764], [3.49, 9.124, 17.278], [6.412, 4.417, 14.065], [7.262, 0.569, 15.12], [1.637, 3.326, 17.267], [4.756, 9.934, 12.187], [0.355, 5.65, 16.371], [8.11, 7.419, 14.622]]}, "structure_after_r2SCAN": {"cell_angstrom": [10.5, 10.5, 30.0], "elements": "Si O Si O O O O O O Si O O O O Si Si O Si O Si O O O O Si O Si Si O O Si O O Si Si Si O O O Si O Si O O O Si Si Si Si O O O O O O O O O O O Si Si O O Si O O Si O O O O O O O Hf Hf O O Hf O O O Hf O O Hf O Hf O O Hf O Hf O O Hf Hf O O Hf O O Hf O O O O Hf Hf Hf O O O O O Hf O Hf O O O O O O O O Hf Hf O O O Hf Hf Hf O O O O O O Hf Hf O Eu O O U O O Eu O O Eu U O Eu O O Eu O O Eu O O O O", "tags": "00010100001101010001111001111001111101100101001000011001000111011110001111212111112121212121211111221211212122221112212222211211122122121222122211111111111111111111111", "positions_angstrom": [[9.522, 5.212, 6.614], [1.116, 10.161, 7.824], [8.882, 2.516, 6.607], [1.314, 0.276, 12.379], [2.77, 6.05, 5.781], [5.525, 6.625, 15.743], [8.828, 3.955, 5.83], [6.67, 3.954, 9.18], [2.35, 8.626, 5.899], [1.227, 9.735, 6.234], [2.633, 4.534, 13.117], [7.832, 3.034, 15.589], [7.623, 1.512, 6.34], [4.664, 8.268, 10.291], [9.323, 7.994, 6.553], [3.421, 4.54, 9.35], [2.025, 3.406, 5.519], [4.542, 7.228, 9.064], [2.175, 1.933, 7.569], [2.149, 1.395, 11.564], [8.488, 0.797, 10.801], [0.108, 1.272, 9.26], [9.144, 0.553, 13.399], [5.944, 7.46, 8.246], [6.15, 8.318, 6.866], [3.561, 1.745, 12.28], [1.64, 4.321, 11.857], [10.439, 7.954, 9.558], [2.53, 0.803, 10.065], [8.635, 5.38, 7.981], [1.447, 2.0, 6.112], [9.61, 6.862, 10.395], [5.877, 1.954, 11.075], [7.709, 7.615, 12.91], [9.39, 5.609, 11.344], [8.257, 10.49, 12.175], [1.71, 0.561, 5.391], [4.196, 3.161, 9.611], [6.097, 7.748, 12.617], [3.375, 7.465, 6.349], [9.518, 6.581, 5.771], [5.254, 1.106, 12.354], [7.717, 8.217, 6.446], [4.456, 5.745, 9.641], [3.365, 7.484, 7.975], [2.111, 4.739, 6.495], [2.472, 9.284, 15.909], [8.258, 4.146, 8.956], [6.875, 0.624, 7.506], [3.033, 4.495, 7.79], [9.944, 7.774, 8.059], [5.367, 1.839, 13.831], [6.785, 0.304, 12.759], [5.924, 9.937, 6.958], [8.842, 2.826, 8.205], [9.924, 9.419, 10.008], [4.935, 7.755, 5.894], [0.576, 4.932, 6.993], [10.242, 9.147, 5.865], [1.448, 7.872, 10.058], [9.291, 0.305, 9.477], [5.727, 2.655, 9.627], [5.98, 1.523, 8.498], [0.265, 5.19, 12.116], [4.813, 8.47, 11.888], [8.897, 4.364, 10.435], [8.37, 8.862, 12.103], [1.67, 0.915, 8.722], [10.326, 1.927, 6.235], [8.086, 10.448, 8.351], [2.202, 4.757, 10.384], [3.554, 7.688, 12.561], [10.338, 1.837, 18.361], [0.2, 8.658, 13.825], [1.428, 5.329, 24.336], [10.116, 7.761, 15.505], [8.433, 6.774, 22.806], [7.905, 5.802, 16.686], [0.587, 9.42, 19.297], [10.192, 8.076, 20.233], [1.533, 4.141, 19.824], [1.375, 1.694, 20.697], [6.676, 2.938, 22.33], [10.347, 2.859, 20.006], [1.422, 2.886, 24.274], [7.328, 4.355, 19.779], [3.177, 4.182, 23.913], [9.73, 4.307, 18.48], [6.678, 4.188, 23.917], [1.44, 6.862, 20.678], [4.931, 10.58, 24.333], [3.087, 2.653, 20.254], [10.175, 8.181, 22.315], [3.268, 6.11, 20.193], [4.124, 4.347, 19.803], [8.416, 9.272, 19.841], [6.982, 7.811, 16.458], [8.204, 5.764, 18.764], [6.681, 10.908, 22.52], [8.434, 10.586, 24.331], [6.749, 2.588, 20.166], [3.181, 5.652, 22.521], [2.744, 7.822, 15.306], [6.716, 8.293, 20.192], [10.178, 10.908, 22.509], [3.536, 2.199, 18.346], [3.176, 2.931, 22.325], [8.289, 6.84, 20.65], [4.931, 1.523, 22.811], [10.181, 9.435, 23.899], [1.429, 1.52, 22.798], [10.17, 2.935, 22.319], [9.989, 6.813, 18.689], [2.893, 6.004, 18.224], [6.813, 7.313, 18.441], [8.429, 2.893, 24.282], [4.931, 6.771, 22.81], [0.941, 2.182, 14.744], [3.182, 9.434, 23.903], [6.691, 8.187, 22.324], [3.185, 8.18, 22.32], [3.183, 10.904, 22.512], [4.925, 5.332, 24.341], [4.039, 4.234, 15.631], [2.496, 10.516, 14.827], [1.431, 8.138, 24.268], [4.91, 1.775, 20.699], [0.36, 10.817, 14.48], [0.89, 5.482, 18.016], [8.441, 8.142, 24.281], [6.68, 5.659, 22.527], [5.449, 9.657, 19.312], [8.429, 1.527, 22.804], [1.43, 6.766, 22.802], [3.649, 4.109, 17.63], [4.924, 2.889, 24.287], [5.762, 4.24, 17.535], [4.936, 8.139, 24.279], [8.43, 5.337, 24.338], [10.18, 5.653, 22.517], [4.956, 6.996, 20.669], [6.686, 9.436, 23.909], [10.176, 4.182, 23.909], [1.432, 10.58, 24.324], [1.58, 8.597, 12.093], [4.959, 1.532, 16.276], [1.274, 2.748, 11.632], [6.36, 4.557, 15.7], [8.311, 6.181, 12.426], [8.857, 8.487, 16.81], [9.553, 10.291, 18.073], [6.403, 9.754, 16.437], [6.674, 1.498, 18.456], [10.076, 2.93, 16.386], [5.038, 10.901, 17.822], [9.451, 0.774, 15.926], [3.803, 6.203, 14.269], [8.537, 1.89, 20.645], [0.822, 9.324, 16.273], [3.235, 2.357, 14.522], [3.449, 9.682, 17.163], [6.125, 4.883, 13.882], [7.227, 0.956, 14.964], [1.704, 3.903, 17.039], [4.603, 10.054, 12.113], [0.366, 6.1, 16.185], [8.035, 7.719, 14.521]]}, "run_times": ["melt and quench of 2 cells with the learned potential PET-MAD, 64 runs (167 atoms): 3,577 to 6,317 s each on 4 vCPUs (AMD EPYC, Intel Xeon).", "r²SCAN relaxation in VASP, 128 runs (167 atoms): 1,064 to 16,756 s each on 16 vCPUs (AMD EPYC, Intel Xeon).", "HSE06 single point in VASP, 4 runs (167 atoms): 1,799 to 2,546 s each on 16 vCPUs (AMD EPYC)."]}